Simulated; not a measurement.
{"defect": "a vacancy of Si", "passivant": "3 H", "place": "3.5 Å into the Si from interface 1, Si(001) under Si₂N₂O", "stack": "Si₂N₂O on Si(001)", "series": ["H at one Si vacancy (at Si97, a vacancy of Si) in a stack of Si₂N₂O on Si(001), by the number of passivating atoms"], "model": "The clean cell has 244 atoms and is 11.5 × 11.5 Å in the plane. It repeats 18 Å of Si and 10 Å of amorphous Si₂N₂O, with no vacuum. In the plane the Si has r²SCAN's lattice constant (a = 5.444 Å). The film is one small, fully bonded network of about 2.9 g/cm³, which stands in for the glass. The channel's atoms with one, two and three bonds to O or N number 2, 6 and 1 at interface 1, and 2, 6 and 1 at interface 2. The cell is one of 48 networks that were annealed by switching bonds under a model of springs, with eight H atoms on chosen sorts of site. The learned potential PET-MAD relaxed the lowest, and r²SCAN chose among eight for a low energy, a clean gap, a small field in the channel and a usual density. The first choice broke bonds as it aged, and this is a later one. The cell was aged until 47 anneals and pushes with PET-MAD proposed nothing that r²SCAN put 0.01 eV lower. r²SCAN then relaxed its atoms and its period. A real interface has many local structures, and this is only one.", "method": "Plane-wave PAW DFT in our DFT code, with waves that fade out about a cutoff of 510 eV and end at 561, the one k-point (¼, ¼, ¼) and 0.01 eV of Gaussian smearing. The meta-GGA r²SCAN and the screened hybrid HSE06 each relaxed all the atoms, at a fixed lattice. The learned potential PET-MAD, which knows no charge, relaxed 66 starts of the bare defect and 58 with the passivant, and proposed their forms. Rough neutral single points, and then the relaxed states' orbitals, suggested which charges could be stable with the Fermi level between about -0.2 and 1.4 eV on HSE06's scale below. No charge past ±4 was tried, nor past ±2 in a cell that differs from the clean one only by an O atom or an added H. r²SCAN relaxed the likeliest forms, and any that were built by rule, with the charge +3, +2, +1, 0, −1, −2, −3 or −4 when bare and +3, +2, +1, 0 or −1 with the passivant. In each charge that the bare defect or the passivated one held, it also relaxed any new form among the lowest two that another learned potential found from those forms and 32 or more distortions. For the bare and the passivated defect that search had two rounds, whose starts and forms are counted together, repeats included. The second had more and other distortions, and handed up to twice as many forms to r²SCAN. In the end, in the model of the images, one Gaussian and its dipole were replaced, unless that gave a lower energy, by three Gaussian charges of either sign, at the defect's centre and 4 Å above and below it, which add up to its own and are fitted to the far atoms' potential. The forms were then ranked again. HSE06 relaxed the lowest of them, and further starts. Each charge's lowest state was then solved again with a free spin and a search for lower electronic states. A charge counts only if it stays at the defect, and its periodic images are removed by this study's own solution of Komsa and Pasquarello's model for layered dielectrics. The single points are only of the charges that HSE06 holds. So small a cell can't show a shallow level. A layer's band edges are calculated apart, in the same functional on a k-mesh, and lined up by the potential at its inner atoms. They are the bulk material's, and lack a thin layer's confinement, though a monolayer's are those of the lone sheet. A crystal's have r²SCAN's shift from spin–orbit coupling, which nothing else has, and a glass's lie in the tails of its bands. No energy has vibrations or temperature.", "known_errors": "Against 10 measured activation energies of H₂'s reaction with dangling bonds and of the H's loss, with zero-point terms, HSE06 was 0.35 eV off on average (16% of their size). That missed our marks, but beat predicting no change between like cases. The others' mean misses were: HISS 0.36 eV (17%), r²SCAN 0.39 eV (18%). At the Si and Ge of a channel, its barriers counted from H₂ in the gas were on average 0.33 eV too low (21%), and its energies to free an H atom 0.48 eV too high (18%). Some of the measured barriers count from H₂ dissolved in the oxide, which could move that first error by 0.1 eV (6%) either way. Those are all in Si, SiGe, SiC or SiO₂, and no other material's, passivant's or step's energy was checked. r²SCAN's anharmonic X–H stretches were on average 2.6% from 12 measured ones, some of them on free surfaces. That failed our check, as it did no better between like cases than predicting no change. Against 10 measured levels of dangling bonds at Si and SiC under SiO₂, HSE06 was 0.58 eV off on average (28% of the gap). That failed our check, as it did no better between like cases than predicting no change. On Si its +1/0 levels were on average 0.31 eV too low (28%), and its 0/−1 levels 0.13 eV too high (12%). On SiC those of a C adatom over a second-layer C, which may not be the measured centre, were 2.01 eV too high (62%). Against 46 measured levels of main-group defects in bulk crystals, placed in the middle of such stacks' channels, HSE06 gave a value for 43, and was 0.13 eV off on average (7% of the gap). That missed our marks, but beat predicting no change between like cases. Against 24 measured levels of transition metals placed likewise, HSE06 was 0.18 eV off on average (13% of the gap). That passed our check. Against 9 measured levels in insulators, which are less surely assigned, HSE06 gave a value for 7, and was 0.54 eV off on average (8% of the insulator's calculated gap), mostly too low. That missed our marks, but beat predicting no change between like cases. Against 36 measured valence offsets at insulators, HSE06 was 0.73 eV off on average (36% of their size), mostly too low. That missed our marks, but beat predicting no change between like cases. HSE06's isotropic hyperfine couplings were a median of 22% from 9 measured ones. That missed our marks, but beat predicting no change between like cases. A 4×4 k-mesh moved r²SCAN's formation energies of seven defects by up to 0.03 eV (about 1%) in a stack on Si that is 12 Å wide, and a Si vacancy's by 0.18 eV (about 5%) in one of 11 Å. The search for forms had one round unless the method says two, and it can miss a lower one, above all in a glass. After one round, a harder search put some charge over 0.1 eV lower in r²SCAN in 18 of 70 random defects, by 0.55 eV on average (19% of those formation energies) and up to 1.3. After two, a third round did so in 8 of 50 others, by 0.47 eV on average (23% of those formation energies) and up to 1.0. A state with fewer than two unpaired electrons had our DFT code's light search for lower electronic states, and its standard one lowered none of 180 such states. In 139 defects, VASP's r²SCAN levels on the same structures differed by 0.02 eV on average (0.8% of the first layer's HSE06 gap). In 73 cases drawn at random, a wider search from another seed found a passivated form over 0.1 eV lower in r²SCAN for 21, by up to 3.44 eV (74% of its binding energy). In 69 cases, VASP's r²SCAN binding energy on the same structures differed by 0.03 eV on average (0.5%).", "notes": ["The lone interstitial: In HSE06's charge +1 it brings the new bonds Si55–H245 and Si67–H245. In HSE06's charge −1 it brings the new bond Si58–H245.", "At a level outside the gap of Si, one of the two charges would in time give its carrier to those bands. It stays at the defect here, since this thin cell's gap is wider or its own atoms hold it.", "Bare: In r²SCAN charge +2 lies 1.04 eV lower, by its relaxation alone, once the defect has moved to a site nearby, which isn't counted here.", "Bare: In r²SCAN charge −1 lies 0.36 eV lower, by its relaxation alone, once the defect has moved to a site nearby, which isn't counted here.", "Bare: HSE06's charge +2 has opposed spins, and is a broken-symmetry state.", "Bare: HSE06's charge +1 has opposed spins, and is a broken-symmetry state.", "Bare: HSE06's charge 0 has opposed spins, and is a broken-symmetry state.", "Bare: HSE06's charge −1 has opposed spins, and is a broken-symmetry state.", "With the passivant: In charge −1 the atoms ended in different forms in HSE06 and r²SCAN, so part of their difference is one of structure.", "With the passivant: In HSE06 the far atoms' potential fits the model of charge −1 poorly, so its correction is less sure.", "With the passivant: HSE06's charge +1 has opposed spins, and is a broken-symmetry state."], "conventions": "Edges, levels and orbitals count from each functional's own valence edge of Si, where that layer comes nearest to the bare defect, though a lone interstitial inside that layer counts from the edge at its own place. A built-in field makes that edge vary with depth, which moves any energy that changes the charge. A binding energy is what it takes to remove the passivant, and a reaction energy is negative where passivation gives energy off. An energy at an edge or at mid-gap has the Fermi level there in Si, and each defect in its lowest held charge. Atoms keep their numbers in the clean stack, added ones follow those, and z runs across the layers. Each near atom is at its periodic image nearest the defect, so a bond may cross the cell's edge. An IAO charge is an atom's charge in our DFT code's intrinsic atomic orbitals.", "band_edges_eV": {"HSE06": {"Si": {"valence": 0.0, "conduction": 1.13}, "amorphous Si₂N₂O": {"valence": -1.49, "conduction": 3.52}}, "HISS": {"Si": {"valence": 0.0, "conduction": 1.41}, "amorphous Si₂N₂O": {"valence": -1.78, "conduction": 4.1}}, "TASK": {"Si": {"valence": 0.0, "conduction": 1.0}, "amorphous Si₂N₂O": {"valence": -1.38, "conduction": 3.91}}, "r²SCAN": {"Si": {"valence": 0.0, "conduction": 0.76}, "amorphous Si₂N₂O": {"valence": -1.13, "conduction": 2.94}}, "G₀W₀ from HSE06, in the bulk crystal, on HSE06's scale, with no like correction to the defect's levels": {"known_error": "G₀W₀'s edges aren't shown to be better than the hybrids'. It has no vertex terms or vibrations, its gap of Si is 1.41 eV, or 26% over the 1.12 measured at room temperature, and a start from r²SCAN made seven crystals' gaps 6 to 15% narrower.", "Si": {"valence": -0.55, "conduction": 0.86}}}, "binding_energy_eV": {"against 3 free H atoms": {"with both in charge +2": {"HSE06": 11.17, "HISS": 11.72, "r²SCAN": 11.09}, "with both in charge +1": {"HSE06": 10.91, "HISS": 11.48, "r²SCAN": 10.85}, "with both in charge 0": {"HSE06": 10.21, "HISS": 10.54, "r²SCAN": 10.15}, "with both in charge −1": {"HSE06": 9.66, "HISS": 9.94, "r²SCAN": 9.62}, "at the valence edge": {"HSE06": 10.91, "HISS": 11.53, "r²SCAN": 10.71}, "at mid-gap": {"HSE06": 10.42, "HISS": 10.92, "r²SCAN": 10.33}, "at the conduction edge": {"HSE06": 9.83, "HISS": 10.2, "r²SCAN": 9.94}}, "against 3 separate atoms of interstitial H, as found at one place 8.4 Å into the Si": {"at the valence edge, where HSE06 gives that the charge +1": {"HSE06": 6.54, "r²SCAN": 6.76}, "at mid-gap, where HSE06 gives that the charge +1": {"HSE06": 7.73, "r²SCAN": 7.52}, "at the conduction edge, where HSE06 gives that the charge −1": {"HSE06": 7.11, "r²SCAN": 7.3}}}, "reaction_energy_at_mid-gap_eV": {"exchanging atoms with H₂ molecules": {"HISS": -4.13}}, "effect on the gap of Si": {"bare, it has a deep level in the gap; with the passivant, it has a deep level in the gap": ["HSE06", "HISS", "TASK", "r²SCAN"]}, "lowest_held_charges_as_the_Fermi_level_rises_through_that_gap": {"bare": {"HSE06": ["+1", "0", "−1", "−2"], "HISS": ["+1", "0", "−1"], "TASK": ["0", "−1", "−2"], "r²SCAN": ["0", "−1"]}, "passivated": {"HSE06": ["+1", "0"], "HISS": ["+2", "+1", "0"], "TASK": ["+1", "0"], "r²SCAN": ["+1", "0"]}}, "charge_transition_levels_eV": {"bare": {"+2/+1": {"HSE06": -0.3, "HISS": -0.19, "TASK": -0.68, "r²SCAN": -0.5}, "+1/0": {"HSE06": 0.06, "HISS": 0.14, "TASK": -0.22, "r²SCAN": -0.14}, "0/−1": {"HSE06": 0.76, "HISS": 1.07, "TASK": 0.5, "r²SCAN": 0.55}, "−1/−2": {"HSE06": 1.11, "HISS": 1.47, "TASK": 0.91, "r²SCAN": 0.89}, "−2/−3": {"HSE06": 1.55, "HISS": 1.99, "TASK": 1.42, "r²SCAN": 1.37}}, "passivated": {"+3/+2": {"HSE06": -0.43, "HISS": -0.32, "TASK": -0.73, "r²SCAN": -0.69}, "+2/+1": {"HSE06": -0.04, "HISS": 0.05, "TASK": -0.28, "r²SCAN": -0.26}, "+1/0": {"HSE06": 0.77, "TASK": 0.62, "r²SCAN": 0.55}}}, "agreement_of_the_functionals": {"spread_of_the_binding_energy_at_mid-gap": "0.59 eV, or 6% of HSE06's binding energy", "all_give_the_reaction_with_the_elements_one_sign": true}, "bare_at_mid-gap_in_HSE06": [{"charge": "0", "net_spin_moment_mu_B": 0, "atoms": [{"atom": "Si85", "bonds_angstrom": {"Si73": 2.355, "Si76": 2.37, "Si93": 2.412}, "bond_angles_degrees": [105.4, 111.4, 114.5], "iao_charge": -0.03, "iao_charge_in_the_clean_stack": 0.01}, {"atom": "Si104", "bonds_angstrom": {"Si94": 2.319, "Si113": 2.362, "Si112": 2.412}, "bond_angles_degrees": [95.6, 107.0, 118.2], "iao_charge": -0.11, "iao_charge_in_the_clean_stack": -0.08}, {"atom": "Si87", "bonds_angstrom": {"Si77": 2.353, "Si78": 2.355, "Si99": 2.392}, "bond_angles_degrees": [107.1, 109.8, 111.0], "iao_charge": -0.04, "iao_charge_in_the_clean_stack": 0.01}, {"atom": "Si105", "bonds_angstrom": {"Si95": 2.355, "Si109": 2.376, "Si114": 2.405}, "bond_angles_degrees": [103.0, 116.1, 124.2], "iao_charge": -0.15, "iao_charge_in_the_clean_stack": -0.13}], "distances_across_the_defect_angstrom": {"Si85–Si87": 3.86, "Si104–Si87": 4.05, "Si85–Si104": 4.08, "Si85–Si105": 4.15, "Si87–Si105": 4.25, "Si104–Si105": 4.38}, "largest_move_of_a_host_atom_angstrom": {"within 5 Å": 0.2, "beyond": 0.07}, "hirshfeld_spins": {"Si105": 0.51, "Si104": -0.47, "Si85": -0.37, "Si87": 0.35}, "localised_orbitals": [{"eV": -0.19, "spin": "up", "filling": 1.0, "share_on_the_near_atoms": 0.47, "largest_shares": {"Si87": 0.16, "Si105": 0.12, "Si77": 0.03, "Si72": 0.03}}, {"eV": -0.06, "spin": "down", "filling": 1.0, "share_on_the_near_atoms": 0.6, "largest_shares": {"Si85": 0.19, "Si104": 0.18, "Si113": 0.03, "Si73": 0.03}}, {"eV": 1.05, "spin": "down", "filling": 0.0, "share_on_the_near_atoms": 0.68, "largest_shares": {"Si87": 0.34, "Si85": 0.09, "Si99": 0.05}}, {"spin": "up", "filling": 0.0, "share_on_the_near_atoms": 0.68, "largest_shares": {"Si85": 0.29, "Si87": 0.09, "Si104": 0.06, "Si93": 0.05}}, {"spin": "down", "filling": 0.0, "share_on_the_near_atoms": 0.76, "largest_shares": {"Si105": 0.44}}], "included_correction_for_periodic_images_eV": 0.0}], "passivated_in_HSE06": [{"charge": "+3", "net_spin_moment_mu_B": 0, "atoms": [{"atom": "H245", "bonds_angstrom": {"Si104": 1.485}, "iao_charge": -0.09}, {"atom": "H246", "bonds_angstrom": {"Si87": 1.496}, "iao_charge": -0.09}, {"atom": "H247", "bonds_angstrom": {"Si105": 1.49}, "iao_charge": -0.07}, {"atom": "Si85", "bonds_angstrom": {"Si73": 2.334, "Si76": 2.34, "Si93": 2.368}, "bond_angles_degrees": [112.0, 120.8, 121.2], "iao_charge": 0.23, "iao_charge_in_the_clean_stack": 0.01}, {"atom": "Si104", "bonds_angstrom": {"H245": 1.485, "Si94": 2.323, "Si113": 2.361, "Si112": 2.367}, "bond_angles_degrees": [95.4, 105.8, 110.6, 112.2, 114.1, 118.9], "iao_charge": 0.04, "iao_charge_in_the_clean_stack": -0.08}, {"atom": "Si87", "bonds_angstrom": {"H246": 1.496, "Si78": 2.336, "Si77": 2.363, "Si99": 2.386}, "bond_angles_degrees": [105.3, 108.9, 109.2, 109.4, 110.4, 113.5], "iao_charge": 0.11, "iao_charge_in_the_clean_stack": 0.01}, {"atom": "Si105", "bonds_angstrom": {"H247": 1.49, "Si95": 2.359, "Si109": 2.369, "Si114": 2.381}, "bond_angles_degrees": [97.3, 103.2, 109.9, 110.7, 116.3, 117.9], "iao_charge": -0.01, "iao_charge_in_the_clean_stack": -0.13}, {"atom": "Si100", "bonds_angstrom": {"Si92": 2.298, "Si115": 2.327, "Si93": 2.394}, "bond_angles_degrees": [113.8, 119.8, 122.2], "iao_charge": 0.24, "iao_charge_in_the_clean_stack": -0.09}], "distances_across_the_defect_angstrom": {"Si104–Si87": 4.21, "Si85–Si87": 4.36, "Si85–Si104": 4.41, "Si87–Si105": 4.48, "Si104–Si105": 4.55, "Si85–Si105": 4.7}, "new_bonds_angstrom": {"Si87–H246": 1.5, "Si104–H245": 1.48, "Si105–H247": 1.49, "Si109–N166": 1.77, "N152–Si209": 2.04, "N167–Si185": 1.83}, "broken_bonds_angstrom": {"Si100–Si109": 4.24, "N166–Si185": 3.45}, "largest_move_of_a_host_atom_angstrom": {"within 5 Å": 1.44, "beyond": 1.57}, "localised_orbitals": [{"eV": -0.28, "spin": "both", "filling": 0.0, "share_on_the_near_atoms": 0.62, "largest_shares": {"Si100": 0.28, "Si85": 0.18}}, {"eV": 0.06, "spin": "both", "filling": 0.0, "share_on_the_near_atoms": 0.57, "largest_shares": {"Si85": 0.23, "Si100": 0.15, "Si90": 0.06, "Si93": 0.04}}], "included_correction_for_periodic_images_eV": 0.88}, {"charge": "+2", "net_spin_moment_mu_B": 1, "atoms": [{"atom": "H245", "bonds_angstrom": {"Si104": 1.484}, "iao_charge": -0.09}, {"atom": "H246", "bonds_angstrom": {"Si87": 1.496}, "iao_charge": -0.09}, {"atom": "H247", "bonds_angstrom": {"Si105": 1.488}, "iao_charge": -0.07}, {"atom": "Si85", "bonds_angstrom": {"Si76": 2.345, "Si73": 2.347, "Si93": 2.349}, "bond_angles_degrees": [110.9, 120.2, 123.2], "iao_charge": 0.21, "iao_charge_in_the_clean_stack": 0.01}, {"atom": "Si104", "bonds_angstrom": {"H245": 1.484, "Si94": 2.323, "Si113": 2.362, "Si112": 2.37}, "bond_angles_degrees": [95.4, 105.9, 110.4, 112.0, 113.8, 119.5], "iao_charge": 0.04, "iao_charge_in_the_clean_stack": -0.08}, {"atom": "Si87", "bonds_angstrom": {"H246": 1.496, "Si78": 2.338, "Si77": 2.366, "Si99": 2.391}, "bond_angles_degrees": [105.1, 108.3, 108.8, 109.0, 111.4, 114.0], "iao_charge": 0.1, "iao_charge_in_the_clean_stack": 0.01}, {"atom": "Si105", "bonds_angstrom": {"H247": 1.488, "Si95": 2.362, "Si109": 2.364, "Si114": 2.379}, "bond_angles_degrees": [97.8, 104.1, 109.2, 111.0, 115.9, 117.4], "iao_charge": -0.01, "iao_charge_in_the_clean_stack": -0.13}, {"atom": "Si100", "bonds_angstrom": {"Si92": 2.318, "Si115": 2.338, "Si93": 2.38}, "bond_angles_degrees": [108.8, 115.5, 116.6], "iao_charge": -0.01, "iao_charge_in_the_clean_stack": -0.09}], "distances_across_the_defect_angstrom": {"Si104–Si87": 4.23, "Si85–Si104": 4.39, "Si85–Si87": 4.42, "Si87–Si105": 4.47, "Si104–Si105": 4.54, "Si85–Si105": 4.68}, "new_bonds_angstrom": {"Si87–H246": 1.5, "Si104–H245": 1.48, "Si105–H247": 1.49, "Si109–N166": 1.78, "N152–Si209": 2.04, "N167–Si185": 1.84}, "broken_bonds_angstrom": {"Si100–Si109": 3.89, "N166–Si185": 3.44}, "largest_move_of_a_host_atom_angstrom": {"within 5 Å": 1.42, "beyond": 1.59}, "hirshfeld_spins": {"Si100": 0.51}, "hyperfine_couplings_MHz": [{"atom": "Si100", "isotope": "Si-29", "isotropic": -244.8, "principal_values": [-374.6, -180.5, -179.3]}, {"atom": "Si106", "isotope": "Si-29", "isotropic": -33.4, "principal_values": [-40.2, -30.4, -29.7]}, {"atom": "Si85", "isotope": "Si-29", "isotropic": -17.3, "principal_values": [-36.7, -8.5, -6.8]}, {"atom": "Si105", "isotope": "Si-29", "isotropic": -16.3, "principal_values": [-18.3, -15.6, -15.0]}], "localised_orbitals": [{"eV": 0.2, "spin": "up", "filling": 0.0, "share_on_the_near_atoms": 0.57, "largest_shares": {"Si85": 0.36, "Si90": 0.06}}, {"eV": 0.25, "spin": "down", "filling": 0.0, "share_on_the_near_atoms": 0.6, "largest_shares": {"Si85": 0.38}}], "included_correction_for_periodic_images_eV": 0.46}, {"charge": "+1", "net_spin_moment_mu_B": 0, "atoms": [{"atom": "H245", "bonds_angstrom": {"Si104": 1.483}, "iao_charge": -0.08}, {"atom": "H246", "bonds_angstrom": {"Si87": 1.492}, "iao_charge": -0.08}, {"atom": "H247", "bonds_angstrom": {"Si105": 1.487}, "iao_charge": -0.06}, {"atom": "Si85", "bonds_angstrom": {"Si76": 2.352, "Si73": 2.355, "Si93": 2.382}, "bond_angles_degrees": [106.6, 114.0, 116.5], "iao_charge": -0.04, "iao_charge_in_the_clean_stack": 0.01}, {"atom": "Si104", "bonds_angstrom": {"H245": 1.483, "Si94": 2.325, "Si113": 2.359, "Si112": 2.372}, "bond_angles_degrees": [95.6, 105.8, 109.9, 111.5, 114.2, 120.0], "iao_charge": 0.04, "iao_charge_in_the_clean_stack": -0.08}, {"atom": "Si87", "bonds_angstrom": {"H246": 1.492, "Si78": 2.341, "Si77": 2.368, "Si99": 2.376}, "bond_angles_degrees": [105.2, 108.5, 108.7, 109.6, 111.0, 113.6], "iao_charge": 0.1, "iao_charge_in_the_clean_stack": 0.01}, {"atom": "Si105", "bonds_angstrom": {"H247": 1.487, "Si109": 2.361, "Si95": 2.364, "Si114": 2.38}, "bond_angles_degrees": [97.9, 103.9, 108.9, 111.5, 115.6, 117.5], "iao_charge": -0.01, "iao_charge_in_the_clean_stack": -0.13}, {"atom": "Si100", "bonds_angstrom": {"Si92": 2.321, "Si115": 2.339, "Si93": 2.385}, "bond_angles_degrees": [107.2, 115.3, 116.7], "iao_charge": -0.04, "iao_charge_in_the_clean_stack": -0.09}], "distances_across_the_defect_angstrom": {"Si85–Si87": 4.1, "Si85–Si104": 4.13, "Si104–Si87": 4.21, "Si85–Si105": 4.42, "Si87–Si105": 4.45, "Si104–Si105": 4.54}, "new_bonds_angstrom": {"Si87–H246": 1.49, "Si104–H245": 1.48, "Si105–H247": 1.49, "Si109–N166": 1.78, "N152–Si209": 2.05, "N167–Si185": 1.84}, "broken_bonds_angstrom": {"Si100–Si109": 3.88, "N166–Si185": 3.44}, "largest_move_of_a_host_atom_angstrom": {"within 5 Å": 1.42, "beyond": 1.6}, "hirshfeld_spins": {"Si100": -0.52, "Si85": 0.52}, "localised_orbitals": [{"eV": -0.3, "spin": "up", "filling": 1.0, "share_on_the_near_atoms": 0.53, "largest_shares": {"Si85": 0.29, "Si93": 0.04}}, {"eV": 1.09, "spin": "down", "filling": 0.0, "share_on_the_near_atoms": 0.52, "largest_shares": {"Si85": 0.29}}], "included_correction_for_periodic_images_eV": 0.1, "near_atoms_angstrom": {"H245": [-0.03, -0.87, 0.49], "H246": [0.79, 0.02], "H247": [-0.82, 1.04, 0.92], "Si104": [-0.04, -2.27, 0.99], "Si105": [-0.05, 2.26, 1.29], "Si87": [2.03, -0.03, -1.91], "Si85": [-2.07, -0.08, -1.87], "Si114": [2.03, 1.6, 2.23], "Si95": [0.0, 3.82, -0.49], "Si93": [-3.88, -0.07, -0.33], "Si112": [-1.99, -2.46, 2.33], "N123": [2.09, 0.15], "Si94": [-0.08, -3.87, -0.7], "Si99": [3.94, -0.11, -0.5], "Si113": [2.05, -2.9, 1.86], "Si73": [-1.94, 1.85, -3.21], "Si78": [1.95, 1.87, -3.27], "Si77": [1.92, -1.96, -3.29], "N128": [-1.78, -1.33, 3.67], "Si76": [-1.94, -1.92], "O237": [-1.75, 1.53, 3.73], "Si100": [-3.91, 2.02, 0.82], "Si109": [3.0, 3.27], "Si86": [1.92, 3.75, -1.87], "Si92": [-3.87, 3.9, -0.55], "Si115": [-5.63, 2.34, 2.38]}}, {"charge": "0", "net_spin_moment_mu_B": 1, "atoms": [{"atom": "H245", "bonds_angstrom": {"Si104": 1.481}, "iao_charge": -0.08}, {"atom": "H246", "bonds_angstrom": {"Si87": 1.492}, "iao_charge": -0.08}, {"atom": "H247", "bonds_angstrom": {"Si105": 1.48}, "iao_charge": -0.06}, {"atom": "Si85", "bonds_angstrom": {"Si76": 2.353, "Si73": 2.354, "Si93": 2.385}, "bond_angles_degrees": [106.3, 113.1, 119.8], "iao_charge": -0.04, "iao_charge_in_the_clean_stack": 0.01}, {"atom": "Si104", "bonds_angstrom": {"H245": 1.481, "Si94": 2.325, "Si113": 2.36, "Si112": 2.376}, "bond_angles_degrees": [95.7, 105.9, 110.0, 111.4, 113.2, 120.6], "iao_charge": 0.04, "iao_charge_in_the_clean_stack": -0.08}, {"atom": "Si87", "bonds_angstrom": {"H246": 1.492, "Si78": 2.343, "Si77": 2.37, "Si99": 2.376}, "bond_angles_degrees": [104.8, 108.2, 108.4, 110.2, 111.4, 113.5], "iao_charge": 0.1, "iao_charge_in_the_clean_stack": 0.01}, {"atom": "Si105", "bonds_angstrom": {"H247": 1.48, "Si109": 2.35, "Si95": 2.364, "Si114": 2.388}, "bond_angles_degrees": [99.0, 104.4, 107.5, 113.4, 114.4, 116.7], "iao_charge": 0.02, "iao_charge_in_the_clean_stack": -0.13}, {"atom": "Si100", "bonds_angstrom": {"Si92": 2.339, "Si115": 2.368, "Si93": 2.423}, "bond_angles_degrees": [98.1, 105.4, 105.7], "iao_charge": -0.27, "iao_charge_in_the_clean_stack": -0.09}], "distances_across_the_defect_angstrom": {"Si85–Si87": 4.14, "Si85–Si104": 4.15, "Si104–Si87": 4.21, "Si85–Si105": 4.39, "Si87–Si105": 4.42, "Si104–Si105": 4.52}, "new_bonds_angstrom": {"Si87–H246": 1.49, "Si104–H245": 1.48, "Si105–H247": 1.48, "Si109–N166": 1.81, "N152–Si209": 2.06, "N167–Si185": 1.85}, "broken_bonds_angstrom": {"Si100–Si109": 3.43, "N166–Si185": 3.44}, "largest_move_of_a_host_atom_angstrom": {"within 5 Å": 1.37, "beyond": 1.61}, "hirshfeld_spins": {"Si85": 0.52}, "hyperfine_couplings_MHz": [{"atom": "Si85", "isotope": "Si-29", "isotropic": -243.1, "principal_values": [-377.3, -176.4, -175.5]}, {"atom": "Si90", "isotope": "Si-29", "isotropic": -44.9, "principal_values": [-53.8, -41.0, -39.8]}, {"atom": "Si64", "isotope": "Si-29", "isotropic": -38.1, "principal_values": [-46.8, -34.3, -33.2]}, {"atom": "Si87", "isotope": "Si-29", "isotropic": -30.7, "principal_values": [-33.9, -29.9, -28.3]}], "localised_orbitals": [{"eV": 0.21, "spin": "up", "filling": 1.0, "share_on_the_near_atoms": 0.62, "largest_shares": {"Si85": 0.29, "Si100": 0.09, "Si93": 0.05}}, {"eV": 0.5, "spin": "down", "filling": 1.0, "share_on_the_near_atoms": 0.6, "largest_shares": {"Si100": 0.37}}, {"eV": 0.57, "spin": "up", "filling": 1.0, "share_on_the_near_atoms": 0.59, "largest_shares": {"Si100": 0.29, "Si85": 0.06, "Si90": 0.05, "Si93": 0.05}}, {"eV": 1.75, "spin": "down", "filling": 0.0, "share_on_the_near_atoms": 0.41, "largest_shares": {"Si85": 0.24}}], "included_correction_for_periodic_images_eV": -0.03}, {"charge": "−1", "net_spin_moment_mu_B": 0, "atoms": [{"atom": "H245", "bonds_angstrom": {"Si104": 1.479}, "iao_charge": -0.07}, {"atom": "H246", "bonds_angstrom": {"Si87": 1.491}, "iao_charge": -0.07}, {"atom": "H247", "bonds_angstrom": {"Si105": 1.479}, "iao_charge": -0.05}, {"atom": "Si85", "bonds_angstrom": {"Si73": 2.368, "Si76": 2.37, "Si93": 2.41}, "bond_angles_degrees": [98.4, 104.2, 109.6], "iao_charge": -0.3, "iao_charge_in_the_clean_stack": 0.01}, {"atom": "Si104", "bonds_angstrom": {"H245": 1.479, "Si94": 2.327, "Si113": 2.356, "Si112": 2.379}, "bond_angles_degrees": [96.0, 106.2, 109.1, 110.5, 114.0, 121.1], "iao_charge": 0.04, "iao_charge_in_the_clean_stack": -0.08}, {"atom": "Si87", "bonds_angstrom": {"H246": 1.491, "Si78": 2.347, "Si99": 2.366, "Si77": 2.373}, "bond_angles_degrees": [104.7, 107.3, 107.8, 111.0, 111.8, 113.8], "iao_charge": 0.09, "iao_charge_in_the_clean_stack": 0.01}, {"atom": "Si105", "bonds_angstrom": {"H247": 1.479, "Si109": 2.345, "Si95": 2.365, "Si114": 2.388}, "bond_angles_degrees": [99.3, 103.9, 107.1, 114.0, 114.1, 116.9], "iao_charge": 0.03, "iao_charge_in_the_clean_stack": -0.13}, {"atom": "Si100", "bonds_angstrom": {"Si92": 2.336, "Si115": 2.368, "Si93": 2.43}, "bond_angles_degrees": [97.7, 105.2, 108.4], "iao_charge": -0.29, "iao_charge_in_the_clean_stack": -0.09}], "distances_across_the_defect_angstrom": {"Si85–Si87": 3.84, "Si85–Si104": 3.88, "Si85–Si105": 4.12, "Si104–Si87": 4.19, "Si87–Si105": 4.4, "Si104–Si105": 4.51}, "new_bonds_angstrom": {"Si87–H246": 1.49, "Si104–H245": 1.48, "Si105–H247": 1.48, "Si109–N166": 1.82, "N152–Si209": 2.06, "N167–Si185": 1.85}, "broken_bonds_angstrom": {"Si100–Si109": 3.44, "N166–Si185": 3.44}, "largest_move_of_a_host_atom_angstrom": {"beyond": 1.62}, "localised_orbitals": [{"eV": 0.77, "spin": "both", "filling": 1.0, "share_on_the_near_atoms": 0.65, "largest_shares": {"Si100": 0.32, "Si85": 0.08, "Si93": 0.06}}, {"eV": 1.07, "spin": "both", "filling": 1.0, "share_on_the_near_atoms": 0.68, "largest_shares": {"Si85": 0.28, "Si93": 0.06, "Si100": 0.06, "Si90": 0.06}}], "included_correction_for_periodic_images_eV": 0.09}], "hydrogen's_vibrations_in_r²SCAN": {"charge": "+1", "stretches_with_only_that_bond's_atoms_moving_per_cm": [{"bond": "Si105–H247", "length_angstrom": 1.487, "with_H": {"harmonic": 2153, "anharmonic_fundamental": 2075}, "with_D": {"harmonic": 1549, "anharmonic_fundamental": 1509}}], "harmonic_modes_of_its_H_with_all_other_atoms_held_per_cm": [523, 545, 563, 585, 598, 662, 2103, 2139, 2197], "their_zero_point_energy_eV": {"H": 0.615, "D": 0.435}}, "higher_forms_with_the_passivant": {"charge +1": {"r²SCAN": [{"eV_higher": 0.28, "net_spin_moment_mu_B": 0, "new_bonds_angstrom": {"Si87–H246": 1.49, "Si104–H245": 1.48, "Si105–H247": 1.49, "Si109–N166": 1.8, "N152–Si209": 2.07, "N167–Si185": 1.85}, "broken_bonds_angstrom": {"Si100–Si109": 3.59, "N166–Si185": 3.44}}, {"net_spin_moment_mu_B": 0, "new_bonds_angstrom": {"Si87–H246": 1.49, "Si104–H245": 1.48, "Si105–H247": 1.49}}, {"eV_higher": 1.11, "net_spin_moment_mu_B": 0, "new_bonds_angstrom": {"Si85–H245": 1.5, "Si104–H246": 1.49, "Si105–H247": 1.49}}, {"eV_higher": 1.33, "net_spin_moment_mu_B": 0, "new_bonds_angstrom": {"Si85–H245": 1.48, "Si87–H246": 1.49, "Si105–H247": 1.5}}, {"eV_higher": 1.58, "net_spin_moment_mu_B": 0, "new_bonds_angstrom": {"Si85–H245": 1.48, "Si87–H247": 1.48, "Si104–H246": 1.49}}, {"eV_higher": 1.74, "net_spin_moment_mu_B": 0, "new_bonds_angstrom": {"Si85–H245": 1.49, "Si87–Si104": 2.59, "Si104–H246": 1.5, "Si105–H247": 1.49}, "broken_bonds_angstrom": {"Si104–Si112": 3.89}}, {"eV_higher": 2.06, "net_spin_moment_mu_B": 0, "new_bonds_angstrom": {"Si85–H245": 1.48, "Si87–Si105": 2.58, "Si104–H246": 1.48, "Si105–H247": 1.49}, "broken_bonds_angstrom": {"Si105–Si109": 3.97}}, {"eV_higher": 2.54, "net_spin_moment_mu_B": 0, "new_bonds_angstrom": {"Si85–H245": 1.5, "Si104–H246": 1.59, "Si105–H247": 1.49}}]}, "charge 0": {"r²SCAN": [{"eV_higher": 0.41, "net_spin_moment_mu_B": 1, "new_bonds_angstrom": {"Si87–H246": 1.49, "Si104–H245": 1.48, "Si105–H247": 1.49}}, {"eV_higher": 0.53, "net_spin_moment_mu_B": 1, "new_bonds_angstrom": {"Si85–H245": 1.48, "Si87–H247": 1.48, "Si104–H246": 1.49}}, {"eV_higher": 1.49, "net_spin_moment_mu_B": 1, "new_bonds_angstrom": {"Si85–H245": 1.49, "Si105–H247": 1.49, "Si112–H246": 1.53}, "broken_bonds_angstrom": {"Si104–Si112": 3.54}}, {"eV_higher": 1.68, "net_spin_moment_mu_B": 1, "new_bonds_angstrom": {"Si85–H245": 1.48, "Si87–Si105": 2.61, "Si104–H246": 1.48, "Si105–H247": 1.49}, "broken_bonds_angstrom": {"Si105–Si109": 3.53}}]}, "charge −1": {"HSE06": [{"eV_higher": 0.03, "net_spin_moment_mu_B": 0, "new_bonds_angstrom": {"Si85–H245": 1.5, "Si104–H246": 1.48, "Si105–H247": 1.49}}], "r²SCAN": [{"eV_higher": 0.05, "net_spin_moment_mu_B": 0, "new_bonds_angstrom": {"Si85–H245": 1.47, "Si87–H247": 1.48, "Si104–H246": 1.49}}, {"eV_higher": 0.12, "net_spin_moment_mu_B": 0, "new_bonds_angstrom": {"Si85–H245": 1.48, "Si87–H246": 1.48, "Si105–H247": 1.49}}, {"net_spin_moment_mu_B": 0, "new_bonds_angstrom": {"Si85–H245": 1.49, "Si105–H247": 1.49, "Si112–H246": 1.51}, "broken_bonds_angstrom": {"Si104–Si112": 3.36}}]}}, "run_times": ["r²SCAN relaxation in our DFT code, 91 runs (243 to 245 atoms): 43 to 1,030 s each on 16 vCPUs (AMD EPYC, Intel Xeon, Intel Xeon 6975P-C).", "search of the defect's forms with the learned potential PET-MAD, 6 runs (243 to 246 atoms): 297 to 554 s each on 16 vCPUs (AMD EPYC, Intel Xeon).", "r²SCAN single point with a search for lower states in our DFT code, 9 runs (243 to 244 atoms): 87 to 760 s each on 16 vCPUs (AMD EPYC, Intel Xeon).", "r²SCAN rough single points on the proposed forms in our DFT code, 13 runs (243 to 246 atoms): 28 to 182 s each on 16 vCPUs (AMD EPYC, AMD EPYC 9755, Intel Xeon).", "relaxations with a learned potential, and not DFT, 24 runs (243 to 246 atoms): 3 to 13 s each on one shared H100.", "HSE06 relaxation in our DFT code, 8 runs (243 to 244 atoms): 251 to 4,258 s each on 16 vCPUs (AMD EPYC, Intel Xeon).", "HSE06 single point with a search for lower states in our DFT code (244 atoms): 364 s on 32 vCPUs (AMD EPYC).", "HSE06 relaxation in our DFT code, 13 runs (243 to 246 atoms): 15 to 33 s each on one H100.", "HSE06 single point with a search for lower states in our DFT code, 14 runs (243 to 246 atoms): 31 to 112 s each on one H100.", "r²SCAN relaxation in our DFT code, 57 runs (244 to 246 atoms): 10 to 29 s each on one H100.", "r²SCAN single point with a search for lower states in our DFT code, 11 runs (245 to 246 atoms): 11 to 22 s each on one H100.", "HISS single point with a search for lower states in our DFT code, 11 runs (243 to 246 atoms): 45 to 126 s each on one H100.", "HISS single point with a search for lower states in our DFT code (244 atoms): 365 s on 32 vCPUs (AMD EPYC).", "TASK single point with a search for lower states in our DFT code, 7 runs (243 to 244 atoms): 93 to 797 s each on 16 vCPUs (AMD EPYC, Intel Xeon).", "TASK single point with a search for lower states in our DFT code, 5 runs (246 atoms): 12 to 21 s each on one H100.", "r²SCAN displacements of hydrogen in our DFT code (246 atoms): 837 s on 16 vCPUs (Intel Xeon 6975P-C)."]}